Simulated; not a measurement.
{"formula": "Y2Pd3PtIn2", "space_group": "P3m1", "property": "Bader charges", "method": {"name": "r²SCAN, with Bader's analysis of the density", "program": "our DFT code", "known_error": "In our tests on over 100 crystals, our DFT code's and VASP's mean charges of an element differed by 0.01 e in the median, and by about 0.3 e at most, in perchlorates, where our DFT code's match a calculation with all the electrons."}, "notes": ["Sites are numbered by element in the order of the structure's list, and are given only where an element's atoms differ by 0.05 e or more.", "A Bader charge is not an oxidation state: in a salt it's usually smaller, and in an alloy it also counts how the atoms share the space.", "Our own script averages the atoms' charges, and gives any maximum of the density on a bond between two like atoms of a non-metal or metalloid to those atoms.", "Electrons between the atoms, as in an electride, count as an atom's unless the density has a maximum there.", "The values leave out spin–orbit coupling."], "values": {"mean_charges_e": {"Y": 1.78, "Pd": -0.96, "Pt": -1.44, "In": 0.37}, "charges_of_unlike_sites_e": {"Pd1": -0.94, "Pd2": -1.0, "Pd3": -0.93, "In1": 0.44, "In2": 0.31}, "mean_basin_volumes_Å3": {"Y": 15.2, "Pd": 22.0, "Pt": 25.3, "In": 20.0}}, "structure": {"cell": {"a": 4.568, "c": 8.943}, "sites": [["Y", "1a", 0, 0, 0], ["Y", "1b", "1/3", "2/3", 0.4939], ["Pd", "1a", 0, 0, 0.3358], ["Pd", "1a", 0, 0, 0.6612], ["Pd", "1b", "1/3", "2/3", 0.8297], ["Pt", "1b", "1/3", "2/3", 0.1578], ["In", "1c", "2/3", "1/3", 0.2447], ["In", "1c", "2/3", "1/3", 0.7445]], "relaxed_in": "r²SCAN", "starting_structure": "a calculated one from the Open Quantum Materials Database"}, "ground_state": {"method": "r²SCAN", "program": "our DFT code", "energy_above_hull_meV_per_atom": 4, "magnetic_order": "none"}, "run_times": {"this_property": ["Our DFT code, r²SCAN single point with Bader charges (8 atoms, 726 k-points): 33 s on 4 vCPUs (AMD EPYC)."]}}